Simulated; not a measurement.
{"formula": "PrPt", "space_group": "Cmcm", "property": "optical response and colour of a metal", "method": {"name": "r²SCAN", "program": "our DFT code", "known_error": "In our tests on 21 metals, its reflectance near 633 nm missed the measured one by 4 percentage points in the median, but by 19 to 28 in copper, TiN and AuAl₂, and in an earlier test by 38 in VN."}, "notes": ["The spectrum is that of independent particles, without local fields or spin–orbit coupling. The free electrons' damping isn't calculated, but taken as 0.1 eV. The transitions between bands are smeared by 0.1 eV, and their lifetimes, which would smooth peaks and dips, are left out.", "A reflectance is a flat surface's at normal incidence, and the colour is that of its mirror reflection in daylight. They and ε are means over polarisations. The film is free-standing and has that mean ε, and the sunlight is AM1.5G. The sphere is far smaller than the wavelength, and a value for a range is a mean over photon energy. The dip is the lowest clear local minimum from 390 to 750 nm, and its place is only rough.", "The 4f electrons of Pr are held in the core, so every transition from or to them is missing.", "The lowest plasmon is taken as the first energy at which ε₁ rises through zero with an ε₂ under 2, or under 5 if that zero is sharp. The strongest peak of energy loss can lie far higher. Over 8 eV ε₁ often grazes zero, so the plasmon can be many eV wide, and another zero could have counted. Its energy hasn't been tested against measurement.", "The remaining notes are on the crystal's structure and ground state.", "Pr is calculated as trivalent, with its 4f electrons held in the core, so their moment and levels are left out. Its PAW file is pslibrary's, regenerated with an added f projector that was set by agreement with VASP.", "The ground state's values with spin–orbit coupling are our DFT code's without it, plus the changes that VASP finds in r²SCAN, since our DFT code can't add it with our PAW files that hold 4f electrons in the core."], "caution": "The crystal's structure or ground state is in some doubt; see the notes after the results.", "values": {"unscreened_plasma_energy_of_free_electrons_eV": 5.26, "least_unscreened_plasma_energy_over_polarisations_eV": 4.22, "polarisation_of_plasmon_and_onset": "along c", "lowest_plasmon_eV": 11.93, "interband_onset_eV": null, "reflectance_percent": {"450 nm": 50, "550 nm": 46, "633 nm": 43, "650 nm": 41}, "permittivity_at_633_nm": {"ε1": 7.8, "ε2": 14}, "dip_in_reflectance": {"wavelength_nm": 720, "reflectance_percent": 38}, "interband_ε2": {"0.5 eV": 33, "0.75 eV": 24, "1 eV": 13, "1.25 eV": 10, "1.5 eV": 9.8, "2 eV": 14, "3 eV": 14, "5 eV": 7.9}, "colour_CIELAB": {"L*": 74, "a*": -1, "b*": -4, "C*": 4}, "sunlight_absorbed_by_an_opaque_piece_percent": 46, "daylight_through_a_10_nm_film_percent": 27, "width_of_hyperbolic_range_eV": 0.0, "absorption_of_a_small_sphere_in_water_um2_per_um3": {"400 to 700 nm": 14, "700 to 1350 nm": 9.7}, "mean_interband_ε2_from_800_to_2500_nm": 17}, "structure": {"cell": {"a": 3.955, "b": 10.936, "c": 4.563}, "sites": [["Pr", "4c", 0, 0.137, 0.25], ["Pt", "4c", 0, 0.4126, 0.25]], "relaxed_in": "r²SCAN", "starting_structure": "a calculated one from the Materials Project"}, "ground_state": {"method": "r²SCAN", "program": "our DFT code", "energy_above_hull_meV_per_atom": 5, "magnetic_order_without_4f_moments": "none"}, "notes_on_the_results": {"notes": ["The free electrons' plasma energy is 5.26 eV (5.4 along a, 4.2 along b and 6.0 along c). The plasmon is given for light polarised along c, where the crystal conducts best. That polarisation's ε₁ first rises through zero at 1.57 eV, but with an ε₂ of 7.8 that is too damped to count as a plasmon. The lowest zero that is sharp, or has little loss, is the plasmon at 11.93 eV.", "Up to 8 eV, the mean ε₂ of the transitions between bands has a local peak of 17 at 2.6 eV. For light polarised along c, the ε₂ of the transitions between bands is already over 1 at 0.3 eV, the lowest energy that is looked at, so no onset is given. A clear window, in which it stays under 1 just above the plasmon, is looked for only where the plasmon lies under 5 eV.", "Between 0.5 and 5 eV, a small sphere of it in water absorbs with its most prominent peak at 1.46 eV, where its cross-section for each volume is 14 μm² per μm³ and ε is −3.5 + 7.9i for the polarisation that absorbs most. By 5 eV that cross-section has risen further, to 65. The sphere's plasmon needs ε₁ near −3.5 and a small ε₂.", "From 6.42 eV to 6.96 eV, ε₁ is negative for one polarisation and positive for another, and that is the widest of several such stretches. But to count as hyperbolic it has to be larger in size than ε₂ in both, and no such range is 0.05 eV wide. Within that stretch it comes nearest at 6.88 eV, where ε is −2.2 + 5.0i along a, −1.5 + 5.2i along b and 0.56 + 6.1i along c.", "The remaining notes are on the crystal's structure and ground state.", "The crystal lies 5 meV per atom above another structure of this formula, one from the Materials Project in space group Pnma."]}, "run_times": {"this_property": ["Our DFT code, r²SCAN single point with independent-particle optics (4 atoms, 576 k-points, 49 empty bands): 2.7 min on 4 vCPUs (AMD EPYC)."]}}